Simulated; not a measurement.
{"formula": "Bi2Se3", "space_group": "C2/m", "property": "Seebeck coefficient against doping and temperature", "of": {"carriers": "electrons"}, "method": {"name": "Boltzmann equation at a constant relaxation time, on HSE06's bands with spin–orbit coupling, as our own script fitted them to its levels and r²SCAN's", "program": "The DFT code and BoltzTraP2 26.3.1", "known_error": "In our tests on 16 doped crystals with gaps under 1 eV in r²SCAN, it missed 66 measured coefficients by 20 μV/K in the median, and nine in ten by under 70. Our checks add no k-points between the lines that a note describes, so a value can occasionally be off by several times what they show, above all where many bands cross near an edge, as in a supercell."}, "notes": ["The undoped values hang on the gap, and the coefficient above all on the assumption that electrons and holes have the same relaxation time. At 300 K they hold only for a perfect crystal, since a real one's defects can outnumber so few carriers.", "Each mass is that of one parabolic band with as many electrons and the same conductivity or Seebeck coefficient. Those are of the electrons alone, and count the undoped crystal's own among them.", "The values without an axis are for grains of all orientations side by side. In so low a symmetry the axes are the conductivity's principal ones, which are found anew at each doping and temperature.", "While one sign of carrier conducts, the coefficient depends on how the relaxation time changes with energy, and not on its length. The second set of values has scattering in proportion to the density of states, which in doped crystals missed measurements by more, nearly always falling short, and sometimes had the wrong sign.", "The highest power factor is sought among the dopings of 10¹⁷ to 10²¹ per cm³ that give the coefficient the carriers' own sign, and leave the Fermi level within 0.5 eV of the gap.", "Doping only moves the Fermi level in the static crystal's bands, which is crude at 10²¹ per cm³. Phonon drag and polarons are left out, and whether the crystal can be so doped or so heated isn't calculated.", "The remaining notes are on the crystal's structure and ground state.", "The ground state's two gaps alone don't show whether spin–orbit coupling has inverted the bands.", "Without spin–orbit coupling, the gap in r²SCAN+rVV10 of a compound of Pb, Bi or Po can be far wider than the real one, as it is in PbTe and Bi₂Te₃.", "With spin–orbit coupling a gap in r²SCAN+rVV10 is usually too narrow, unless the bands are inverted, so it needn't be nearer the real one than the gap without."], "caution": "Some of these results are doubtful; see the notes after them.", "structure": {"cell": {"a": 14.923, "b": 4.044, "c": 9.557, "beta": 93.8}, "sites": [["Bi", "4i", 0.0217, 0, 0.2916], ["Bi", "4i", 0.2331, 0, 0.6989], ["Se", "4i", 0.1705, 0, 0.1391], ["Se", "4i", 0.3597, 0, 0.5049], ["Se", "4i", 0.4323, 0, 0.1439]], "relaxed_in": "r²SCAN+rVV10", "starting_structure": "a calculated one from the Materials Cloud three-dimensional crystals database, as copied in the data set Massive Atomic Diversity"}, "values": {"net_doping_per_cm3": [1e+18, 1e+19, 1e+20, 1e+21], "seebeck_coefficient_microvolt_per_K": {"300 K": [-363, -180, -58, null], "600 K": [-444, -270, -113, null], "900 K": [-226, -306, -155, null]}, "seebeck_coefficient_with_scattering_by_density_of_states_microvolt_per_K": {"300 K": [-302, -129, -14, null], "600 K": [-394, -208, -47, null], "900 K": [-326, -251, -82, null]}, "seebeck_coefficient_by_axis_microvolt_per_K": {"best conducting": {"300 K": [-369, -185, -50, null], "600 K": [-450, -265, -99, null], "900 K": [-291, -301, -169, null]}, "second": {"300 K": [-362, -180, -64, null], "600 K": [-450, -277, -125, null], "900 K": [-256, -320, -137, null]}, "third": {"300 K": [-341, -160, -66, null], "600 K": [-405, -264, -125, null], "900 K": [15, -274, -170, null]}}, "conductivity_over_relaxation_time_1e18_per_ohm_m_s": {"300 K": [0.12, 1.1, 8.9, null], "600 K": [0.11, 0.99, 8.4, null], "900 K": [0.32, 0.92, 7.5, null]}, "conductivity_over_relaxation_time_by_axis_1e18_per_ohm_m_s": {"best conducting": {"300 K": [0.17, 1.7, 13, null], "600 K": [0.15, 1.4, 12, null], "900 K": [0.41, 1.3, 9.9, null]}, "second": {"300 K": [0.14, 1.3, 11, null], "600 K": [0.13, 1.2, 11, null], "900 K": [0.4, 1.2, 9.8, null]}, "third": {"300 K": [0.049, 0.42, 2.9, null], "600 K": [0.039, 0.35, 2.9, null], "900 K": [0.16, 0.34, 2.7, null]}}, "undoped_seebeck_coefficient_microvolt_per_K": {"300 K": -434, "600 K": -238, "900 K": -168}, "undoped_seebeck_coefficient_with_scattering_by_density_of_states_microvolt_per_K": {"300 K": -870, "600 K": -472, "900 K": -327}, "undoped_seebeck_coefficient_by_axis_microvolt_per_K": {"best conducting": {"300 K": -338, "600 K": -404, "900 K": -255}, "second": {"300 K": -733, "600 K": -233, "900 K": -203}, "third": {"300 K": -33, "600 K": 118, "900 K": 104}}, "undoped_conductivity_over_relaxation_time_1e18_per_ohm_m_s": {"300 K": 3.6e-05, "600 K": 0.026, "900 K": 0.29}, "undoped_conductivity_over_relaxation_time_by_axis_1e18_per_ohm_m_s": {"best conducting": {"300 K": 4.6e-05, "600 K": 0.031, "900 K": 0.36}, "second": {"300 K": 4.3e-05, "600 K": 0.031, "900 K": 0.36}, "third": {"300 K": 2.1e-05, "600 K": 0.014, "900 K": 0.16}}, "undoped_carriers_of_each_sign_per_cm3": {"300 K": 210000000000000.0, "600 K": 1.8e+17, "900 K": 2.4e+18}, "fermi_level_above_the_conduction_band_bottom_eV": {"300 K": [-0.04, 0.03, 0.18, null], "600 K": [-0.15, -0.02, 0.16, null], "900 K": [-0.2, -0.09, 0.12, null]}, "conductivity_mass_in_electron_masses": {"300 K": [0.23, 0.25, 0.32, null], "600 K": [0.28, 0.28, 0.34, null], "900 K": [0.32, 0.33, 0.38, null]}, "seebeck_mass_in_electron_masses": {"300 K": [0.36, 0.37, 0.42, null], "600 K": [0.39, 0.4, 0.45, null], "900 K": [0.43, 0.43, 0.46, null]}, "highest_power_factor_over_relaxation_time_1e10_W_per_m_K2_s": {"300 K": 3.8, "600 K": 11, "900 K": 18}, "doping_at_that_power_factor_per_cm3": {"300 K": 2e+19, "600 K": 9e+19, "900 K": 1e+20}, "seebeck_coefficient_at_that_power_factor_microvolt_per_K": {"300 K": -138, "600 K": -118, "900 K": -145}, "gap_of_these_bands_eV": 0.57}, "ground_state": {"method": "r²SCAN+rVV10", "program": "dft", "energy_above_hull_meV_per_atom": 62, "magnetic_order": "none"}, "notes_on_the_results": {"notes": ["The bands are r²SCAN's, corrected by a fit to HSE06's own levels at 36 k-points. Near the edges the fit misses a point that is left out of it by about 4 meV, on average.", "The bands have a gap of 0.57 eV, against a gap of 0.39 eV in r²SCAN with spin–orbit coupling. HSE06 was made self-consistent on a thin k-mesh, which can widen a narrow gap by about 0.05 eV.", "Within 0.3 eV of their bottom, the conduction bands have minima at a point near k = (0.06, 0, 0.17) (2 valleys) and at a point near k = (0.75, 0, −0.15) (2 valleys, 0.18 eV higher). Here k is in the reciprocal axes of the conventional cell. Valleys with a barrier of under 15 meV between them count as one. Where two bands cross, the interpolation can make the crossing look like a valley.", "The sums count the calculated bands' states within 1.2 eV of the band edges, with BoltzTraP2's limit on the Fermi function's argument (fd._FD_XMAX) set to 60. For the second set, our script finds the mean squared velocity at each energy in bins of 0.005 meV, on up to eight randomly shifted k-meshes.", "BoltzTraP2 interpolated the bands from 1,450 k-points that symmetry leaves distinct, and misses further points near the edges by about 1 meV. The crystal's lattice planes lie up to 9.5 Å apart, so each k-point near a band edge was put on a line of 12 across the zone, at right angles to those planes. As a check, the sums were repeated with lines of half as many, and with a Fourier series that is smoother from one line to the next, each time with other random shifts. That changes the given tables of Seebeck coefficients and conductivities by 2% or less, with a coefficient's size taken as at least 86 μV/K and at most 500.", "The undoped crystal's own electrons and holes change the coefficient by 10 μV/K or more up to 10¹⁸ per cm³ at 600 K and up to 10¹⁹ at 900 K, and the second set's often at heavier doping and lower temperature too. Those values hang on the gap, and on giving electrons and holes the same relaxation time.", "A null Seebeck coefficient at one doping is where the Fermi level would lie over 0.5 eV beyond the gap, which wasn't calculated.", "The remaining notes are on the crystal's structure and ground state.", "The crystal lies 62 meV per atom above another structure of this formula, a measured one (COD 9011965) in space group R-3m."]}, "run_times": {"this_property": ["r²SCAN single point, 2 runs (10 atoms): 9 s (40 k-points) and 14 s (144 k-points) on 4 vCPUs (AMD EPYC).", "r²SCAN single point with band energies (10 atoms, 96 k-points, bands at 140 k-points): 14 s on 16 vCPUs (AMD EPYC).", "r²SCAN single point with band energies, 4 runs (10 atoms, 96 k-points): from 16 s (bands at 10 k-points) to 21 s (bands at 39 k-points) on 4 vCPUs (AMD EPYC), summing to 72 s.", "r²SCAN+SOC single point with band energies, 20 runs (10 atoms, 81 k-points): from 18 s (bands at 6 k-points) to 87 s (bands at 97 k-points) on 16 vCPUs, summing to 15 min.", "Gaussian-process model of a hybrid's correction to the bands, 3 runs: 2 s each on 4 vCPUs (Intel Xeon), summing to 6 s.", "HSE06+SOC single point with band energies, 3 runs (10 atoms, 15 k-points, light settings): from 2.1 min (bands at 9 k-points) to 3.7 min (bands at 12 k-points) on 16 vCPUs (AMD EPYC), summing to 8.2 min.", "BoltzTraP2, band interpolation and Boltzmann transport, 3 runs (10 atoms, 8 bands): from 32 s to 71 s (both of those: 1,450 irreducible k-points) on 4 vCPUs (AMD EPYC), summing to 2.8 min.", "BoltzTraP2, band interpolation and search for valleys (10 atoms, 8 bands, 485 irreducible k-points): 18 s on 4 vCPUs (AMD EPYC).", "Together these used 6.6 vCPU-hours."]}}